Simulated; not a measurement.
{"formula": "SrGa2S4", "space_group": "Fddd", "property": "surface energy and band edges", "of": {"face": "(0 1 0)", "terminations": ["S, with 2 Sr at 0.62 Å beneath it as cut", "S, with Ga at 0.48 Å beneath it as cut"]}, "method": {"name": "r²SCAN on a slab, with HSE06 for the band edges that are marked so", "program": "dft", "known_error": "In our tests on ten faces, ionisation energies were on average 0.4 eV off in HSE06 and 0.8 in r²SCAN, and up to 1.1 and 1.7 too low (MgO), and seven faces' affinities 0.3 and 0.4 eV off on average, and up to 0.9 and 1.2; the surface energy is untested."}, "notes": ["The band edges are the crystal's own, and leave out the face's states in the gap, which either side may hold.", "The cut breaks 9.3 Sr–S (3.11 to 3.14 Å) and 3.1 Ga–S (2.25 to 2.30 Å) bonds per nm², for the two new faces together.", "The slab's two sides differ, so its energy and stress are their means, and any pair of numbers is in the order of the terminations.", "The slab is bare and stoichiometric. A learned potential (PET-OMat) chose its cut and starting positions, from which r²SCAN relaxed it, with its middle held. A reconstruction may have been missed.", "The remaining notes are on the crystal's structure and ground state.", "The gap in r²SCAN is typically 20 to 30% too narrow, by our tests."], "values": {"mean_surface_energy_J_per_m2": 0.62, "ionisation_energy_eV": [5.31, 6.94], "electron_affinity_eV": [2.04, 3.67], "ionisation_energy_hse06_eV": [5.72, 7.31], "electron_affinity_hse06_eV": [1.73, 3.32], "filled_surface_states_above_valence_top_eV": 0.46, "mean_tensile_surface_stress_averaged_over_directions_N_per_m": 0.2, "outer_atoms_move_out_from_slab_middle_A": [{"S": 0.09}, {"S": 0.15}]}, "structure": {"origin_choice": 2, "cell": {"a": 12.257, "b": 20.592, "c": 21.041}, "sites": [["Sr", "8a", 0.125, 0.125, 0.125], ["Sr", "8b", 0.125, 0.125, 0.625], ["Sr", "16g", 0.125, 0.125, 0.3733], ["Ga", "32h", 0.0858, 0.3037, 0.2498], ["Ga", "32h", 0.1235, 0.2627, 0.7505], ["S", "32h", 0.0011, 0, 0.9182], ["S", "32h", 0.0012, 0.2503, 0.6685], ["S", "32h", 0.0062, 0.3451, 0.499], ["S", "32h", 0.0149, 0.0773, 0.751]], "relaxed_in": "r²SCAN", "starting_structure": "a calculated one from the Materials Project", "slab": {"atoms": 112, "thickness_A": 20.6, "surface_cell": {"a": 12.18, "b": 12.18, "gamma": 119.6}}}, "ground_state": {"method": "r²SCAN", "program": "dft", "energy_above_hull_meV_per_atom": 0, "magnetic_order": "none"}, "run_times": {"this_property": ["The learned potential PET-OMat, first guess at the structure, which DFT may not use (56 atoms): 11 s on 4 vCPUs (AMD EPYC).", "The learned potential PET-OMat, screening and relaxations of candidate slabs, 4 runs: from 52 s (at most 128 atoms, 1 face) to 7.2 min (at most 200 atoms, 4 faces) on 16 vCPUs (Intel Xeon), summing to 16 min.", "r²SCAN single point, 14 runs: from 7 s (56 atoms, 12 k-points) to 4.8 min (168 atoms, 4 k-points, cell with vacuum) on 16 vCPUs, summing to 17 min.", "r²SCAN single point (56 atoms, 1 k-point, cell with vacuum): 47 s on 4 vCPUs (Intel Xeon).", "r²SCAN relaxation in a fixed cell, 6 runs (4 k-points, cell with vacuum): from 24 s (56 atoms, 5 steps) to 4.6 min (112 atoms, 9 steps) on 16 vCPUs, summing to 14 min.", "r²SCAN single point with band energies, 4 runs: from 6 s (56 atoms, 9 k-points, bands at 1 k-point) to 10 min (168 atoms, 4 k-points, bands at 12 k-points, cell with vacuum) on 16 vCPUs, summing to 20 min.", "r²SCAN single point with band energies (56 atoms, 4 k-points, bands at 1 k-point): 46 s on 4 vCPUs (Intel Xeon).", "HSE06 single point with band energies (56 atoms, 4 k-points, bands at 2 k-points): 71 s on 32 vCPUs (Intel Xeon).", "HSE06 single point, 3 runs (cell with vacuum): from 49 s (56 atoms, 1 k-point) to 4.0 min (56 atoms, 4 k-points) on 16 vCPUs (Intel Xeon), summing to 6.8 min.", "Together these used 20 vCPU-hours.", "These runs were for 3 cuts of its faces together."]}}